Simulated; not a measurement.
{"formula": "NaAuO2", "space_group": "Cmcm", "property": "Seebeck coefficient against doping and temperature", "of": {"carriers": "electrons"}, "method": {"name": "Boltzmann equation at a constant relaxation time, on HSE06's bands with spin–orbit coupling, as our own script fitted them to its levels and r²SCAN's", "program": "The DFT code and BoltzTraP2 26.3.1", "known_error": "In our only tests with gaps over 1 eV in r²SCAN, on three oxides and TiCoSb, whose gaps reach 2.2 eV, it fell short of all 14 measured coefficients, typically by a third."}, "notes": ["BoltzTraP2 interpolated the bands from 298 k-points that symmetry leaves distinct, and misses further points near the edges by about 1 meV.", "Each mass is that of one parabolic band with as many electrons and the same conductivity or Seebeck coefficient.", "The values without an axis are for grains of all orientations side by side.", "While one sign of carrier conducts, the coefficient depends on how the relaxation time changes with energy, and not on its length. The second set of values has scattering in proportion to the density of states, which in doped crystals missed measurements by more, nearly always falling short, and sometimes had the wrong sign.", "Doping only moves the Fermi level in the static crystal's bands, which is crude at 10²¹ per cm³. Phonon drag and polarons are left out, and whether the crystal can be so doped or so heated isn't calculated.", "The remaining notes are on the crystal's structure and ground state.", "A real form can lie above another if it is made at high pressure or temperature. DFT can also misrank two forms, as r²SCAN puts rutile above anatase, and hcp Co above bcc.", "In our tests on compounds of Rh, Ir, Pd, Pt or Au with oxygen or a halogen, the gap in r²SCAN was typically 30 to 50% narrower than HSE06's, which may itself be too wide."], "caution": "Some of these results are doubtful; see the notes after them.", "values": {"net_doping_per_cm3": [1e+18, 1e+19, 1e+20, 1e+21], "seebeck_coefficient_microvolt_per_K": {"300 K": [-555, -358, -173, -52], "600 K": [-649, -451, -258, -100], "900 K": [-707, -509, -313, -140]}, "seebeck_coefficient_with_scattering_by_density_of_states_microvolt_per_K": {"300 K": [-504, -308, -130, -24], "600 K": [-593, -395, -204, -52], "900 K": [-644, -446, -251, -79]}, "seebeck_coefficient_by_axis_microvolt_per_K": {"a": {"300 K": [-551, -354, -168, -45], "600 K": [-639, -441, -247, -85], "900 K": [-689, -491, -295, -116]}, "b": {"300 K": [-555, -358, -172, -50], "600 K": [-647, -449, -255, -95], "900 K": [-700, -502, -306, -130]}, "c": {"300 K": [-556, -359, -174, -53], "600 K": [-651, -454, -260, -104], "900 K": [-712, -514, -319, -148]}}, "conductivity_over_relaxation_time_1e18_per_ohm_m_s": {"300 K": [0.035, 0.35, 3.5, 31], "600 K": [0.033, 0.33, 3.3, 29], "900 K": [0.031, 0.31, 3.0, 28]}, "conductivity_over_relaxation_time_by_axis_1e18_per_ohm_m_s": {"a": {"300 K": [0.0092, 0.091, 0.89, 7.0], "600 K": [0.0082, 0.082, 0.8, 6.5], "900 K": [0.0071, 0.071, 0.7, 5.8]}, "b": {"300 K": [0.034, 0.34, 3.4, 29], "600 K": [0.032, 0.32, 3.2, 28], "900 K": [0.029, 0.29, 2.9, 26]}, "c": {"300 K": [0.062, 0.62, 6.1, 55], "600 K": [0.059, 0.59, 5.8, 54], "900 K": [0.056, 0.56, 5.5, 52]}}, "fermi_level_above_the_conduction_band_bottom_eV": {"300 K": [-0.1, -0.04, 0.03, 0.2], "600 K": [-0.26, -0.14, -0.01, 0.19], "900 K": [-0.44, -0.27, -0.08, 0.16]}, "conductivity_mass_in_electron_masses": {"300 K": [0.8, 0.8, 0.82, 0.92], "600 K": [0.85, 0.85, 0.86, 0.96], "900 K": [0.92, 0.92, 0.93, 1.0]}, "seebeck_mass_in_electron_masses": {"300 K": [1.6, 1.6, 1.6, 1.7], "600 K": [1.7, 1.7, 1.7, 1.8], "900 K": [1.7, 1.7, 1.8, 1.9]}, "highest_power_factor_over_relaxation_time_1e10_W_per_m_K2_s": {"300 K": 11, "600 K": 30, "900 K": 54}, "doping_at_that_power_factor_per_cm3": {"300 K": 2e+20, "600 K": 6e+20, "900 K": 1e+21}, "seebeck_coefficient_at_that_power_factor_microvolt_per_K": {"300 K": -131, "600 K": -132, "900 K": -140}, "gap_of_these_bands_eV": 2.87}, "structure": {"cell": {"a": 3.549, "b": 11.238, "c": 5.885}, "sites": [["Na", "4c", 0, 0.2163, 0.25], ["Au", "4c", 0, 0.4967, 0.25], ["O", "8f", 0, 0.3786, 0.5069]], "relaxed_in": "r²SCAN", "starting_structure": "a calculated one from the Materials Project"}, "ground_state": {"method": "r²SCAN", "program": "dft", "energy_above_hull_meV_per_atom": 51, "magnetic_order": "none"}, "notes_on_the_results": {"notes": ["The bands are r²SCAN's, corrected by a fit to HSE06's own levels at 51 k-points. Near the edges the fit misses a point that is left out of it by about 1 meV, on average.", "The bands have a gap of 2.87 eV, against a gap of 1.53 eV in r²SCAN with spin–orbit coupling.", "Within 0.3 eV of their bottom, the conduction bands have minima at the zone-boundary point k = (0, 1, 0.5) (one valley, shared by 2 bands). Here k is in the reciprocal axes of the conventional cell. Valleys with a barrier of under 15 meV between them count as one.", "The highest power factor is sought among the dopings of 10¹⁷ to 10²¹ per cm³ that give the coefficient the carriers' own sign, and leave the Fermi level within 0.5 eV of the gap. At 900 K it is still rising at one of those limits.", "The remaining notes are on the crystal's structure and ground state.", "The crystal lies 51 meV per atom above another structure of this formula, one built by analogy with a form of NaAuSe₂, in space group P2_1/c."]}, "run_times": {"this_property": ["r²SCAN+SOC single point with band energies, 4 runs (8 atoms, 80 k-points): from 11 s (bands at 97 k-points) to 13 s (bands at 96 k-points) on 16 vCPUs, summing to 47 s.", "r²SCAN+SOC single point with band energies, 2 runs (8 atoms, 80 k-points): 13 s (bands at 6 k-points) and 14 s (bands at 12 k-points) on 4 vCPUs (AMD EPYC).", "Gaussian-process model of a hybrid's correction to the bands, 3 runs: 1 s each on 4 vCPUs (AMD EPYC), summing to 3 s.", "HSE06+SOC single point with band energies, 2 runs (8 atoms, 45 k-points, light settings): 31 s (bands at 17 k-points) and 47 s (bands at 22 k-points) on 16 vCPUs (AMD EPYC).", "BoltzTraP2, band interpolation and Boltzmann transport (8 atoms, 6 bands, 298 irreducible k-points): 7 s on 4 vCPUs (AMD EPYC).", "BoltzTraP2, band interpolation and search for valleys (8 atoms, 6 bands, 298 irreducible k-points): 4 s on 4 vCPUs (AMD EPYC).", "Together these used 36 vCPU-minutes."]}}